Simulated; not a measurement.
{"fragment": "CH3NCH", "formula": "C2H4N", "face": "C54-TiSi₂(111)", "about": "Part of a network of reactions for the thermal atomic layer deposition of TiSi2 on itself. The slab was cut from the crystal at rev-vdW-DF2's lattice (a = 4.805, b = 8.267, c = 8.541 Å), and is 6.9 Å thick, with its lowest 42% of atoms held and Si outermost. In rev-vdW-DF2 it had the lowest surface energy of 26 endings of 9 low-index faces that aren't polar, each in its smallest cell, at chemical potentials midway between those of the film's equilibria with its two neighbouring solids. In rev-vdW-DF2's tests of this slab with Cl, CO and an adatom, a finer k-mesh than the energies' moved an energy of adsorption by up to 0.01 eV (1.1%), a wider cell (where the site was the same) by 0.006 eV (0.5%), and more held layers by 0.04 eV (3.5%), where the percentages are of those energies' mean size. The film is taken to be this form of the crystal, though it may grow in another, or be amorphous.", "method": "Plane-wave PAW DFT. rev-vdW-DF2 made the structures and vibrations, from starts that learned potentials proposed, and r²SCAN+rVV10, optB88-vdW and RPBE are single points on those structures. optB88-vdW is close kin to rev-vdW-DF2, so their agreement shows little, and RPBE has no dispersion, so it binds large fragments too weakly. A star marks what is adsorbed. Each fragment is alone in its cell on a clean face, where a film that grows is crowded and rough. Energies are electronic, with no zero-point energy unless they say so. The slab is Ti24Si48, with its lowest 30 atoms held, in a cell of 1.36 nm² by 22.5 Å, with a dipole correction. Its k-mesh is 2×2 shifted for structures and 3×3 for energies, which are extrapolated from a Gaussian smearing of 0.2 eV. Each energy had a search for lower electronic states. rev-vdW-DF2's also tested for a magnet, and the other methods have spin only where it found one. Free molecules and solids were relaxed in rev-vdW-DF2 too, in cells and meshes of their own, and each method has one cutoff for them and the slab. Atoms count as bonded within 1.22 times the sum of their covalent radii plus 0.1 Å, and hollows of different stacking aren't told apart. Wavenumbers are with the slab held still, so by the reduced mass the stretch of a bond to one of its atoms is too low, by up to about half where that atom is much the lighter.", "search": "The learned potential PET-MAD relaxed 112 starts, which were made by docking it at random sites. It then tried 64 changes to the lowest. Another learned potential relaxed 144 more starts. DFT relaxed 5 of the proposed structures.", "known_errors": ["Against 9 binding energies of H, O and small molecules on Ru, Rh and Ir, derived from measurements, the mean absolute error was 0.33 eV (29% of the mean size) in rev-vdW-DF2, 0.49 (43%) in r²SCAN+rVV10, 0.33 (29%) in optB88-vdW and 0.29 (25%) in RPBE. In rev-vdW-DF2, all of them were too strong. RPBE's error is mostly that of NH₃ and two alkanes, which it binds too weakly or not at all. In rev-vdW-DF2, 7 differences between them of over 0.2 eV (0.61 on average) were 25% off, and 100% had the right sign. So rev-vdW-DF2 missed our pass mark (0.2 eV and 25%, with differences under 50% off and 85% right in sign). Trends between faces are barely tested. No measured case had a halogen, a precursor or a large ligand, or was on Mo or a compound.", "A random 75 early fragments were searched again, about three times as hard and from another seed. In rev-vdW-DF2 that found a state over 0.1 eV lower (3% of a mean formation energy) in 6 of them, by at most 0.8 eV. The larger ones among them had had about 50 to 65 starts on PET-MAD, where later ones have 112."], "formation_energy_eV": {"reaction": "2 CH4(g) + NH3(g) → CH3NCH* + 3.5 H2(g)", "rev-vdW-DF2": 1.78, "r²SCAN+rVV10": 2.11, "optB88-vdW": 1.73, "RPBE": 2.93, "range": "1.20 eV, 56% of their mean size (0.38 eV without RPBE)", "signs": "agree"}, "in_rev-vdW-DF2": {"bonded": "C to 1 Si and 1 Ti; N to 1 Si and 1 Ti", "bonds_to_the_slab_Å": {"C1–Si(s)": [1.81], "C1–Ti(s)": [2.33], "N3–Si(s)": [1.85], "N3–Ti(s)": [2.3]}, "own_bonds_Å": {"C1–H2": 1.1, "C1–N3": 1.4, "N3–C4": 1.47, "C4–H5": 1.1, "C4–H6": 1.1, "C4–H7": 1.1}, "bader_charge_e": -1.58, "bader_charges_e": {"C1": -0.6, "H2": 0.05, "N3": -1.41, "C4": 0.32, "H5": 0.03, "H6": 0.03, "H7": 0.01}, "work_function_eV": {"clean": 4.68, "with_it": 4.3}, "d_band_centre_of_the_bonded_atoms_when_clean_eV": 1.13, "largest_move_of_a_slab_atom_Å": 0.59, "wavenumbers_cm-1": "151 196 237 249 355 361 419 675 718 956 1081 1097 1204 1256 1395 1421 1435 2915 2976 3009 3025", "poses_and_their_eV_above_it_on_the_structures_mesh": [["C to 1 Si and 1 Ti; N to 1 Si and 1 Ti", 0.0], ["C to 1 Si and 1 Ti; N to 1 Si and 1 Ti", 0.08], ["C to 1 Si and 2 Ti; N to 1 Si and 1 Ti", 0.52], ["C to 2 Si and 2 Ti; N to 1 Si and 1 Ti", 0.59]], "structure_Å": "C1 0.00 0.00 1.16; H2 -0.45 0.62 1.94; N3 1.38 0.15 1.00; C4 2.09 0.83 2.09; H5 2.23 0.13 2.93; H6 3.08 1.17 1.74; H7 1.52 1.70 2.44; Ti(s) 0.43 1.00 -0.91; Si(s) -0.94 -1.17 0.14; Si(s) 2.26 -0.64 -0.42"}, "run_times": ["a search for a fragment's poses with the learned potential PET-MAD (79 atoms): 596 s on 16 vCPUs (AMD EPYC).", "relaxations with a learned potential, and not DFT (79 atoms): 23 s on one shared H100.", "rev-vdW-DF2 relaxation of a slab, 6 runs (72 to 79 atoms): 25 to 128 s each on 16 vCPUs (AMD EPYC).", "rev-vdW-DF2 single point on a slab, with a search for lower electronic states, 3 runs (72 to 79 atoms): 15 to 230 s each on 16 vCPUs (AMD EPYC).", "r²SCAN+rVV10 single point on a slab, with a search for lower electronic states, 2 runs (72 to 79 atoms): 68 to 157 s each on 16 vCPUs (AMD EPYC).", "optB88-vdW single point on a slab, with a search for lower electronic states, 2 runs (72 to 79 atoms): 23 to 49 s each on 16 vCPUs (AMD EPYC).", "RPBE single point on a slab, with a search for lower electronic states, 2 runs (72 to 79 atoms): 31 to 37 s each on 16 vCPUs (AMD EPYC).", "rev-vdW-DF2 force constants of an adsorbate by finite differences in the DFT code, 2 runs (79 atoms): 260 to 411 s each on 16 vCPUs (AMD EPYC)."]}